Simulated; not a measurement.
{"formula": "TlCaAsCl6", "space_group": "P312", "property": "effective masses", "method": {"name": "r²SCAN+rVV10 without spin–orbit coupling or phonons, as the bare bands' conductivity masses, averaged over each edge's carriers at 300 K", "program": "The DFT code and BoltzTraP2 26.3.1", "known_error": "Without spin–orbit coupling, masses in compounds of Tl, Pb, Bi, Po or At can be far off, and in our tests on two lead chalcogenides were about four times the measured ones or more."}, "notes": ["A carrier's mass is the harmonic mean over directions.", "The distance to the next band is the least at one k-point, among the states within 0.1 eV of the edge.", "Spin–orbit coupling on its heavy atoms can change the masses markedly.", "Coordinates of k are in the reciprocal axes of the conventional cell.", "The remaining notes are on the crystal's structure and ground state.", "Without spin–orbit coupling, the gap in r²SCAN+rVV10 of a halide of Tl or Pb is typically about 10% too narrow.", "With spin–orbit coupling a gap in r²SCAN+rVV10 is usually too narrow, so it needn't be nearer the real one than the gap without."], "structure": {"cell": {"a": 6.826, "c": 6.654}, "sites": [["Tl", "1a", 0, 0, 0], ["Ca", "1d", "1/3", "2/3", 0.5], ["As", "1f", "2/3", "1/3", 0.5], ["Cl", "6l", 0.3822, 0.0242, 0.7208]], "relaxed_in": "r²SCAN+rVV10", "starting_structure": "a calculated one from the Alexandria database"}, "values": {"electron_mass_mₑ": 1.3, "electron_masses_by_direction_mₑ": {"in the ab plane": 1.7, "along c": 0.86}, "electron_density_of_states_mass_mₑ": 6.6, "effective_density_of_conduction_states_at_300_K_per_cm3": 4.3e+20, "conduction_bottom_at": "near k = (0.13, 0.13, 0.33)", "distance_to_the_next_conduction_band_eV": 0.0, "hole_mass_mₑ": 1.2, "hole_masses_by_direction_mₑ": {"in the ab plane": 1.2, "along c": 1.2}, "hole_density_of_states_mass_mₑ": 1.2, "effective_density_of_valence_states_at_300_K_per_cm3": 3.2e+19, "valence_top_at": "Γ", "distance_to_the_next_valence_band_eV": 1.35}, "ground_state": {"method": "r²SCAN+rVV10", "program": "dft", "energy_above_hull_meV_per_atom": 73, "magnetic_order": "none"}, "run_times": {"this_property": ["r²SCAN+rVV10 single point with band energies, 2 runs (9 atoms, 4×4×4 k-mesh): 17 s (bands at 1 k-point) and 19 s (bands at 37 k-points) on 4 vCPUs (Intel Xeon).", "r²SCAN+rVV10 single point with band energies, 5 runs (9 atoms, 4×4×4 k-mesh): from 11 s (bands at 62 k-points) to 28 s (bands at 320 k-points) on 16 vCPUs, summing to 1.7 min.", "BoltzTraP2, band interpolation and Boltzmann transport (9 atoms, 4 bands, 533 irreducible k-points): 34 s on 4 vCPUs (AMD EPYC).", "Together these used 32 vCPU-minutes."]}}